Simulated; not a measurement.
{"formula": "KCoTaSe3", "space_group": "P2_1/m", "property": "relaxed structure and formation energy", "method": {"name": "r²SCAN", "program": "dft", "known_error": "On magnetic metals in our tests, it missed measured formation enthalpies by 0.08 eV per atom and volumes by 2% on average. Its competing phases and elements may have used any of our builds. Put on one zero, their energies agreed within 0.13 meV per atom in nine of ten, but about one magnetic run in fifty ended in another state."}, "notes": ["A learned potential took the relaxation's first steps, and DFT finished it. No distortion of lower symmetry was looked for, except any that an order of spins or orbitals brings, so the crystal may be unstable against one.", "The values with spin–orbit coupling rest on a further run, with no atom moved and the spins started along c. All the others leave it out.", "The hull is built from a list of measured and predicted phases of these elements, in the same method. Most of those were relaxed by a learned potential and then loosely by DFT, which in a few left the potential's cell as it was.", "In our tests the cohesive energies of 22 transition metals missed by 0.4 eV per atom on average, and a compound carries its elements' errors in proportion.", "A label such as Se1 counts that element's sites, in the structure's order.", "Our list of phases has no other structure of this formula, so none was compared.", "r²SCAN can give a metal moments that are too large, or that the real one lacks, and can choose the wrong order.", "r²SCAN puts the magnetic metals Cr, Fe and Co too low in energy beside many of their compounds, so this crystal's energy above the hull may be too high."], "caution": "Some of these results are doubtful; see the notes after them.", "values": {"formation_energy_eV_per_atom": -0.925, "energy_above_hull_meV_per_atom": 24, "cohesive_energy_eV_per_atom": 4.44, "band_gap_eV": 0.0, "states_at_fermi_level_per_eV_per_atom": 0.14, "unenhanced_sommerfeld_coefficient_mJ_per_K2_per_mol_of_atoms": 0.32, "density_g_per_cm3": 6.2, "volume_Å3_per_atom": 23.01, "magnetic_order": "antiferromagnetic", "kind_of_order_is_decided_in_this_method": false, "net_moment_μB_per_formula_unit": 0.0, "formation_energy_with_spin_orbit_eV_per_atom": -0.922, "band_gap_with_spin_orbit_eV": 0.0, "states_at_fermi_level_with_spin_orbit_per_eV_per_atom": 0.14, "dimensions_of_bonding": 3, "is_polar": false, "nearest_neighbours_Å": {"Co–Se": 2.37, "Ta–Se": 2.51, "K–Se": 3.22}, "neighbours": {"K": "8 Se (7 at 3.22 to 3.61 and 1 at 4.06 Å), 2 K at 3.66 Å and 3 Co (2 at 4.03 and 1 at 4.12 Å)", "Co": "4 Se (1 at 2.37, 2 at 2.42 and 1 at 2.46 Å), 2 Co at 2.70 Å and 2 Ta at 2.77 Å [CoSe₄ tetrahedron, angles 98 to 117°]", "Ta": "6 Se at 2.51 to 2.73 Å and 2 Co at 2.77 Å [TaSe₆ octahedron, angles 79 to 106°]", "Se1": "1 Co at 2.37 Å, 2 Ta at 2.59 Å and 3 K (2 at 3.29 and 1 at 3.61 Å)", "Se2": "3 Ta (2 at 2.67 and 1 at 2.73 Å) and 2 K at 3.22 Å", "Se3": "3 Co (2 at 2.42 and 1 at 2.46 Å), 1 Ta at 2.51 Å and 3 K (2 at 3.33 and 1 at 4.06 Å)"}, "shortest_distances_of_other_pairs_Å": {"Ta–Ta": 3.66}, "lowest_mixture_of_other_formulas": [{"formula": "CoTa2Se5", "space_group": "Cmcm", "share_of_atoms": 0.444, "formation_energy_eV_per_atom": -0.802, "structure_is_by_analogy": true}, {"formula": "K3TaSe4", "space_group": "Cmc2_1", "share_of_atoms": 0.444, "formation_energy_eV_per_atom": -1.334, "structure_is_from": "our own calculations"}, {"formula": "Co", "share_of_atoms": 0.111}], "energy_above_that_mixture_meV_per_atom": 24}, "structure": {"cell": {"a": 8.592, "b": 3.661, "c": 9.703, "beta": 115.23}, "sites": [["K", "2e", 0.2505, 0.25, 0.2661], ["Co", "2e", 0.0862, 0.25, 0.6079], ["Ta", "2e", 0.707, 0.25, 0.1785], ["Se", "2e", 0.1006, 0.25, 0.8575], ["Se", "2e", 0.5372, 0.25, 0.8679], ["Se", "2e", 0.7722, 0.25, 0.4568]], "relaxed_in": "r²SCAN", "before_relaxation": {"source": "a calculated one from the Alexandria database", "space_group": "P2_1/m", "cell": {"a": 8.757, "b": 3.646, "c": 9.748, "beta": 115.54}, "sites": [["K", "2e", 0.2475, 0.25, 0.2629], ["Co", "2e", 0.0867, 0.25, 0.6088], ["Ta", "2e", 0.7075, 0.25, 0.1774], ["Se", "2e", 0.102, 0.25, 0.8583], ["Se", "2e", 0.535, 0.25, 0.8663], ["Se", "2e", 0.7798, 0.25, 0.4579]]}}, "notes_on_the_results": {"notes": ["The states at the Fermi level are averaged over about 0.1 eV. Its bands overlap so little that this average may be what gives it most of them, so they and the Sommerfeld coefficient are only rough.", "Through its 4 Se, Co shares edges with 2 Co and 2 Ta, and corners with 2 Co (Co–Se–Co 98°) and 1 Ta. Through its 6 Se, Ta shares edges with 2 Co and 4 Ta, and a corner with 1 Co. That count leaves out K.", "The formation energy is relative to bcc K, ferromagnetic fcc Co (lower in r²SCAN than its usual form), bcc Ta and trigonal Se.", "The magnetic order is undecided, since the lowest states are too close to rank with confidence.", "It has no gap, as the valence and conduction bands overlap, by at least 0.07 eV.", "With spin–orbit coupling it has no gap, as the valence and conduction bands overlap by at least 0.07 eV. Without it there is none, as they overlap by at least 0.07 eV. The two overlaps come from different k-points, so a change in them needn't all be the coupling's.", "Its bands, in r²SCAN, touch or overlap only slightly, and that functional can close a real gap."]}, "run_times": {"relaxation_and_ground_state": ["The learned potential PET-OMat, first guess at the structure, which DFT may not use (12 atoms): 13 s on 4 vCPUs (Intel Xeon).", "r²SCAN single point, 2 runs (12 atoms): 45 s (40 k-points, spin-polarised) and 46 s (168 k-points, light settings) on 4 vCPUs (Intel Xeon).", "r²SCAN single point, 23 runs (spin-polarised): from 8 s (12 atoms, 168 k-points, light settings) to 3.4 min (48 atoms, 96 k-points) on 16 vCPUs, summing to 17 min.", "r²SCAN relaxation, 3 runs (spin-polarised): from 59 s (12 atoms, 144 k-points, 7 steps) to 2.4 min (48 atoms, 3×3×3 k-mesh, 7 steps) on 16 vCPUs (Intel Xeon), summing to 5.5 min.", "r²SCAN single point, 4 runs (12 atoms, spin-polarised, light settings): from 20 s (168 k-points) to 2.7 min (160 k-points) on 16 vCPUs, summing to 4.3 min.", "r²SCAN single point with band energies, 2 runs (24 atoms, 192 k-points, spin-polarised): 1.8 min (bands at 13 k-points) and 3.0 min (bands at 146 k-points) on 16 vCPUs (Intel Xeon).", "r²SCAN single point with density of states (24 atoms, 36 k-points, 288-point k-mesh for the density of states, spin-polarised): 1.7 min on 16 vCPUs (Intel Xeon).", "r²SCAN+SOC single point with density of states (24 atoms, 36 k-points, 288-point k-mesh for the density of states): 3.2 min on 16 vCPUs (Intel Xeon).", "r²SCAN+SOC single point with band energies (24 atoms, 36 k-points, bands at 14 k-points): 1.7 min on 16 vCPUs (Intel Xeon).", "Together these used 10 vCPU-hours."]}}